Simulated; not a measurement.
{"formula": "Ag5Au6Al", "space_group": "Cmmm", "property": "electric field gradients and quadrupole couplings", "method": {"name": "r²SCAN", "program": "dft", "known_error": "These runs use's own PAW data, which differ from the ground state's."}, "notes": ["The gradients are for atoms at rest. Vzz is the tensor's principal value of largest size. A coupling is the size of eQVzz/h, for the isotope's tabulated quadrupole moment Q (Stone, IAEA, INDC(NDS)-0833, 2021). A site's number counts its element's sites in the structure's order.", "Spin–orbit coupling is left out, which can move the gradients at and beside Au. In our tests it moved some heavy elements' by next to nothing, and Bi's in Bi₂Se₃ by over half."], "caution": "Some of these results are doubtful; see the notes after them.", "values": {"sites": {"Ag1": {"Vzz_1e21_V_per_m2": 2.58, "asymmetry": 0.52}, "Ag2": {"Vzz_1e21_V_per_m2": 1.57, "asymmetry": 0.93}, "Ag3": {"Vzz_1e21_V_per_m2": -3.01, "asymmetry": 0.0}, "Au1": {"Vzz_1e21_V_per_m2": 7.94, "asymmetry": 0.84, "Vzz_axis": "along c", "isotope": "197Au", "quadrupole_coupling_size_MHz": 105, "highest_NQR_line_MHz": 58.4}, "Au2": {"Vzz_1e21_V_per_m2": 4.78, "asymmetry": 0.53, "Vzz_axis": "at 25° to its shortest bond (to Al)", "isotope": "197Au", "quadrupole_coupling_size_MHz": 63.3, "highest_NQR_line_MHz": 33.1}, "Al": {"Vzz_1e21_V_per_m2": -0.34, "asymmetry": 0.3, "isotope": "27Al", "quadrupole_coupling_size_MHz": 1.22, "highest_NQR_line_MHz": 0.36}}}, "structure": {"cell": {"a": 4.119, "b": 12.426, "c": 8.039}, "sites": [["Ag", "2a", 0, 0, 0], ["Ag", "4i", 0, 0.3333, 0], ["Ag", "4j", 0, 0.3317, 0.5], ["Au", "4l", 0, 0.5, 0.2646], ["Au", "8n", 0, 0.1632, 0.2541], ["Al", "2d", 0, 0, 0.5]], "relaxed_in": "r²SCAN", "starting_structure": "a calculated one from the Alexandria database"}, "ground_state": {"method": "r²SCAN", "program": "dft", "energy_above_hull_meV_per_atom": 23, "magnetic_order": "none"}, "notes_on_the_results": {"notes": ["At Au1, a coarser mesh of k-points changes the gradient by 10%.", "At Au2, a coarser mesh of k-points changes the gradient by 12%.", "By Löwdin's projections in the DFT code, Au1's d orbitals hold 9.74 electrons, and dxy + dx²−y² − (dxz + dyz)/2 − dz² is 0.00, with z along the axis of Vzz; Au2's d orbitals hold 9.76 electrons, and dxy + dx²−y² − (dxz + dyz)/2 − dz² is +0.01, with z along the axis of Vzz. These counts move charge from anions to cations, so they compare only between sites with like neighbours, and to about 0.03 electron. A positive imbalance makes Vzz more positive, but uneven p orbitals, which aren't counted, often outweigh it.", "The gradient at Au1 and Au2 is less sure than the known error says. Those of linear gold(I) were 11 to 38% too small, and those of square-planar gold(III) up to 1.9 mm/s off, most of all where the measured one is near zero.", "At Ag1, Ag2, Ag3 and Al, a coarser mesh of k-points may change the gradient by up to a quarter, or by 0.04 × 10²¹ V/m² where it is small.", "Where the asymmetry is near 1, Vzz's sign and axis say little."]}, "run_times": {"this_property": ["r²SCAN single point with electric field gradients (12 atoms, 960 k-points): 2.1 min on 4 vCPUs (Intel Xeon).", "r²SCAN single point with electric field gradients on a coarser k-mesh as a check (12 atoms, 432 k-points): 35 s on 4 vCPUs (Intel Xeon).", "r²SCAN single point (12 atoms, 432 k-points): 48 s on 4 vCPUs (AMD EPYC).", "Together these used 14 vCPU-minutes."]}}